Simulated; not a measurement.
{"kind": "the pinning of a ferroelectric domain wall by a point defect", "material": "HfO₂", "phase": "the polar orthorhombic phase (Pca2₁), with its long axis a, its polar and spacer layers of oxygen stacked along b, and its polar axis c. Its non-polar parent is taken as the cubic fluorite", "condition": "on its own relaxed lattice", "wall": "180° wall on (100), with the tetragonal pattern reversed and the polar layers in register", "domains": "B is A under the operation (a,b,−c) about a cation's site of the cubic fluorite. The tetragonal pattern is the oxygen columns' alternating shift along a.", "route": "As the wall moves, the threefold oxygens pass through the cations' plane, into the next tetrahedron along c.", "defect": "Y in place of Hf paired with a vacancy of O, with a charge of +1", "site": "at (0, 0, 0) and (−0.25, −0.25, 0.25) of the non-polar parent's cell. The oxygen's site has 3 cation neighbours in A and 3 in B", "method": "Plane-wave PAW DFT at 0 K, with no applied field and no zero-point energy, in our DFT code, whose builds are named with the runs below. The main method is r²SCAN+rVV10, on whose forces the structures were relaxed. The periodic cell has 192 sites and two walls, and is 42 Å long. Its vectors are held at the clean cell's, midway through a step. The defect repeats every 7.1 Å along the wall, one to 51 Å², and every energy is for that area. A uniform background balances its charge, with no correction. Its images make a charged sheet, whose field can attract a wall that is more polarisable than a domain. One wall was put at 6 places, 2.6 Å apart. At each, the defect began on its own site, wherever the switching had carried that, and its diffusion wasn't searched. Deep in a domain the defect lies 11.1 Å or more from either wall. Each time DFT relaxed it, the learned potential PET-MAD then relaxed 11 shaken copies, and DFT tried the lowest other forms that it found, and those from the wall's other places, if any. PET-MAD also relaxed up to 23 starts each time with one nearby oxygen moved by about 1 Å. DFT tried up to three low forms from those, and any like forms from the other places, short of a hop, which lowered 1 of the 8 structures, by up to 0.03 eV. Switching carries one part of the defect along, and a wall that leaves it behind wasn't calculated. A wall's stated distance leaves out any slide or lean of under a fifth of a step. At its lowest place, the host's moves and any empty site count from a clean cell whose wall lies only about there, which can shift them by 0.1 Å or more. A climbing elastic band joins each place to the next. It began on the clean wall's path, and on another too where PET-MAD found a lower one from other orders of the moving rows. The values in r²SCAN, PBEsol, LDA and HSE06 are single points on the main method's structures, stretched to each one's own lattice, which tend to agree better than separate relaxations would. Our DFT code's energies are on a shifted 2×2×1 k-mesh, at a cutoff of 540 eV (510 in HSE06). Its search for lower electronic states was on for each of those points, which were closed shells, without spin.", "numerical_checks": "For 55 cases in AlN, GaN and ZnO, a cell of 1.5 or 2 times the area, with longer columns, changed 54 bindings by 0.012 eV on average (7% of their mean size, and 0.15 eV at most, though some under 0.04 eV rose by half or more), and one by 0.22 eV, or 46% (GaN's N vacancy with a charge of +3, which took another form in the wider cell). But the barrier through the defect, less the clean wall's, fell in 46 of the 47 that have one, on average by about 100% of its mean size, and in nine enough to change its sign. For three defects in PbTiO₃, at 2.25 times the area, those two changes were 27% and 87%. For six at HfO₂'s Pbca wall, at twice the area, they were 7% and 104%, and for a charged vacancy the second changed sign. At another of HfO₂'s (010) walls three bindings fell by 8 to 38%, most for a charged vacancy that had held the wall partway through a step. So barriers, and such bindings, hold only for the cell that is named. Other walls of fluorites, and the niobates, hadn't been compared so. In 16 cases VASP's bindings on the same structures differed by 4% on average. Three times as many shaken copies changed none of 15 defects in AlN, HfO₂ and PbTiO₃ by over 1 meV, but shakes can miss a lower form altogether. Only fluorites can have had such starts, and the method says if they did. ", "series": ["The 180° wall on (100), with the tetragonal pattern reversed and the polar layers in register, moving so that the threefold oxygens pass through the cations' plane, into the next tetrahedron along c, in HfO₂, on its own relaxed lattice, with a defect at (0, 0, 0) and (−0.25, −0.25, 0.25) of the non-polar parent's cell, in a supercell of 192 sites, changing the defect", "The 180° wall on (100), with the tetragonal pattern reversed and the polar layers in register, moving so that the threefold oxygens pass through the cations' plane, into the next tetrahedron along c, with Y in place of a cation paired with a vacancy of O, with a charge of +1, at (0, 0, 0) and (−0.25, −0.25, 0.25) of the non-polar parent's cell, in a supercell of 192 sites, changing the crystal"], "lab_check": "No measured wall energy, barrier or binding energy was found for HfO₂ or ZrO₂, so these values are unchecked. Of the first twelve 180° walls calculated in Hf₀.₅Zr₀.₅O₂, the main method's lowest is the one that is locally Pbca, which is the one that has been imaged (PMC8814215). That is a weak test, since earlier calculations agree. A preprint's line scans find more La at two of HfO₂'s walls than in the domains (arXiv:2603.15041), and our mark, set beforehand, was that La paired with a vacancy binds by over 0.05 eV at more than half of the walls. It does so at four of the six that were calculated, one of them by only 0.07 eV, and the other two give no binding, since the vacancy hops. That too is weak, as it tests only a sign, and our rule for telling a hop was settled after those runs.", "doubts": ["Some of these results are doubtful; see the notes after them."], "frame": "The wall lies in the xy plane, with the domain A above it and B below, and a step moves it upwards, so that B grows. From the non-polar parent, A's cations are shifted against its anions towards +x, and B's towards −x, and at a 90° wall both towards +z as well. A row is a line of atoms along x.", "meanings": "The binding energy is how far the lowest of the wall's places lies below the defect deep in the domain that it prefers. It's about zero or negative for a defect that repels the wall. It's counted from the named site, and another may be far lower even in a domain. The highest climb is the largest rise from any place to a later one as the wall passes, where steps beyond those calculated are taken to have the clean barrier.", "binding_energy_eV": {"r²SCAN+rVV10": 1.137, "r²SCAN": 1.173, "PBEsol": 1.065, "LDA": 1.051, "HSE06": 1.22}, "energy_deep_in_B_less_that_deep_in_A_eV": {"r²SCAN+rVV10": -0.001, "r²SCAN": 0.001, "PBEsol": 0.0, "LDA": -0.001, "HSE06": 0.001}, "clean_wall's_barrier_eV": {"r²SCAN+rVV10": 0.097, "r²SCAN": 0.09, "PBEsol": 0.103, "LDA": 0.124, "HSE06": 0.097}, "highest_climb_to_pass_the_defect_upwards_and_downwards_eV": {"r²SCAN+rVV10": [1.277, 1.346], "r²SCAN": [1.304, 1.365], "PBEsol": [1.21, 1.255], "LDA": [1.22, 1.258], "HSE06": [1.367, 1.42]}, "agreement": "The methods agree on the sign of the defect's binding energy to the wall, and span 14% of the largest value. The methods agree on the sign of the highest climb to pass the defect, in the harder direction, less the clean wall's barrier, and span 14% of the largest value.", "as_the_wall_passes": {"states": ["defect deep in A", "wall 5.9 Å below the pair's middle", "top of band 1", "wall 3.3 Å below the pair's middle", "top of band 2", "wall 0.3 Å above the pair's middle", "top of band 3", "wall 0.6 Å above the pair's middle", "top of band 4", "wall 3.8 Å above the pair's middle", "top of band 5", "wall 7.2 Å above the pair's middle", "defect deep in B"], "energies_eV": {"r²SCAN+rVV10": [0.0, 0.029, 0.194, 0.08, 0.208, -1.138, -1.116, -1.116, 0.032, 0.03, 0.139, 0.012, -0.001], "r²SCAN": [0.0, 0.031, 0.189, 0.085, 0.192, -1.173, -1.151, -1.151, 0.01, 0.01, 0.131, 0.014, 0.001], "PBEsol": [0.0, 0.022, 0.19, 0.065, 0.185, -1.065, -1.041, -1.041, 0.038, 0.03, 0.145, 0.015, 0.0], "LDA": [0.0, 0.02, 0.207, 0.057, 0.204, -1.052, -1.029, -1.029, 0.067, 0.053, 0.168, 0.015, -0.001], "HSE06": [0.0, 0.032, 0.199, 0.091, 0.188, -1.22, -1.192, -1.192, 0.018, 0.018, 0.146, 0.02, 0.001]}}, "in_r²SCAN+rVV10": {"clean_wall_energy_mJ_per_m2": 268, "single_domain": {"lattice_Å": {"a": 5.231, "b": 5.018, "c": 5.043}, "change_of_polarisation_as_the_wall_passes_by_Berry_phases_µC_per_cm2": 136.1}, "deep_in_A": {"Y in place of Hf": {"distances_to_the_nearest_counter_ions_Å": [2.17, 2.2, 2.23, 2.25, 2.27, 2.32, 2.98, 3.35], "Bader_charge": 2.22}, "a vacancy of O": {"distances_of_the_nearest_counter_ions_from_the_empty_site_Å": [2.01, 2.33, 2.34, 3.27]}, "from_the_first_part_to_the_second_Å": [0.69, 1.69, -0.85], "furthest_move_of_a_host_atom": "O, by 0.37 Å"}, "deep_in_B": {"Y in place of Hf": {"distances_to_the_nearest_counter_ions_Å": [2.17, 2.2, 2.23, 2.25, 2.27, 2.32, 2.98, 3.35], "Bader_charge": 2.22}, "a vacancy of O": {"distances_of_the_nearest_counter_ions_from_the_empty_site_Å": [2.02, 2.33, 2.34, 3.27]}, "from_the_first_part_to_the_second_Å": [-0.69, 1.7, -0.84], "furthest_move_of_a_host_atom": "O, by 0.37 Å"}, "at_the_lowest_of_the_wall's_places": {"Y in place of Hf": {"distances_to_the_nearest_counter_ions_Å": [2.16, 2.19, 2.25, 2.26, 2.28, 2.38, 2.88, 3.18], "Bader_charge": 2.23}, "a vacancy of O": {"distances_of_the_nearest_counter_ions_from_the_empty_site_Å": [1.98, 2.18, 2.69, 2.94]}, "from_the_first_part_to_the_second_Å": [0.08, 1.85, -0.69], "furthest_move_of_a_host_atom": "O, by 0.72 Å"}}, "from_the_last_filled_level_to_the_first_empty_one_on_the_k-mesh_deep_in_A_deep_in_B_and_at_the_lowest_place_eV": {"about": "The charged sheet bends the bands across this cell, which can narrow these by 1 eV or more, and in a squat cell its images can widen them. So they're neither the crystal's gap nor a lone defect's level.", "r²SCAN+rVV10": [2.93, 2.9, 3.95], "HSE06": [3.94, 3.91, 4.96], "with_the_walls_and_no_defect": {"r²SCAN+rVV10": 4.75, "HSE06": 5.88}}, "structure_in_r²SCAN+rVV10": {"about": "The atoms within 3.9 Å of the first-named part of the defect at the lowest of the wall's places, in Å from it.", "atoms": ["Y 0.000 0.000 0.000", "O 0.688 1.046 1.764", "O 1.319 -0.907 -1.488", "O -2.004 0.934 0.404", "O 1.231 -1.455 1.212", "O -1.301 -1.363 1.278", "O -1.293 -1.256 -1.561", "O 1.606 1.642 -1.737", "O 3.030 0.875 0.424", "O 0.215 -3.162 -0.653", "Hf 2.333 -2.355 -0.241", "Hf -2.470 -2.277 -0.213", "Hf 2.463 -0.022 2.338", "O -0.554 0.940 -3.232", "Hf -2.580 -0.011 2.325", "Hf 0.192 -2.374 -2.596", "Hf -0.040 -2.350 2.700", "Hf 2.573 2.741 -0.213", "Hf -2.441 -0.008 -2.891", "Hf -0.052 2.679 2.677", "Hf -2.711 2.662 -0.241", "Hf 2.526 -0.011 -2.883", "Hf 0.099 2.775 -2.669"]}, "notes_on_the_results": {"doubts": ["At 2 of its places the flat wall was no minimum, and all or part of it moved with no barrier.", "At its lowest place the wall is partway through a step. Holding it there costs more for a larger area, so the binding depends on the defects' spacing."]}, "run_times": ["r²SCAN+rVV10 relaxation of the unit cell in our DFT code, with starts or steps proposed by the learned potential PET-MAD, and its Berry phases (12 atoms): 73 s on 8 vCPUs (AMD EPYC).", "r²SCAN+rVV10 relaxations and elastic bands of a clean wall in our DFT code, with starts or steps proposed by the learned potential PET-MAD (96 atoms): 1,931 s on 8 vCPUs (AMD EPYC).", "r²SCAN+rVV10 single points in our DFT code, with a search for lower electronic states (96 atoms): 954 s on 8 vCPUs (AMD EPYC).", "r²SCAN+rVV10 relaxations and elastic bands of the clean wall in the defect's cell, in our DFT code, with starts or steps proposed by the learned potential PET-MAD (192 atoms): 2,864 s on 32 vCPUs (AMD EPYC).", "r²SCAN+rVV10 relaxations of the defect with the wall at one place, in our DFT code, with starts or steps proposed by the learned potential PET-MAD, 8 runs (191 atoms): 295 to 1,108 s each on 16 vCPUs (AMD EPYC, Intel Xeon).", "r²SCAN+rVV10 relaxations in our DFT code, where the defect's forms at the wall's places differed, from each other's, 2 runs (191 atoms): 785 to 1,725 s each on 16 vCPUs (AMD EPYC).", "a search by the learned potential PET-MAD for forms of the defect with one anion moved far, and r²SCAN+rVV10 relaxations in our DFT code of any low ones, 8 runs (191 atoms): 229 to 987 s each on 16 vCPUs (AMD EPYC, Intel Xeon).", "r²SCAN+rVV10 elastic bands of one step of the wall, in our DFT code, with starts or steps proposed by the learned potential PET-MAD, 5 runs (191 atoms): 1,438 to 4,333 s each on 16 vCPUs (AMD EPYC, Intel Xeon).", "r²SCAN+rVV10 elastic band in our DFT code, repeated with more images, with starts or steps proposed by the learned potential PET-MAD (191 atoms): 827 s on 16 vCPUs (AMD EPYC).", "r²SCAN+rVV10 single points in our DFT code, with a search for lower electronic states, 2 runs (191 to 192 atoms): 1,357 to 4,434 s each on 16 vCPUs (AMD EPYC, Intel Xeon).", "r²SCAN relaxation of the unit cell in our DFT code, with starts or steps proposed by the learned potential PET-MAD, and its Berry phases (12 atoms): 61 s on 8 vCPUs (AMD EPYC).", "r²SCAN single points in our DFT code, with a search for lower electronic states, 2 runs (191 to 192 atoms): 1,471 to 4,413 s each on 16 vCPUs (AMD EPYC, Intel Xeon).", "PBEsol relaxation of the unit cell in our DFT code, with starts or steps proposed by the learned potential PET-MAD, and its Berry phases (12 atoms): 63 s on 8 vCPUs (AMD EPYC).", "PBEsol single points in our DFT code, with a search for lower electronic states, 2 runs (191 to 192 atoms): 311 to 2,426 s each on 16 vCPUs (AMD EPYC, Intel Xeon).", "LDA relaxation of the unit cell in our DFT code, with starts or steps proposed by the learned potential PET-MAD, and its Berry phases (12 atoms): 55 s on 8 vCPUs (AMD EPYC).", "LDA single points in our DFT code, with a search for lower electronic states, 2 runs (191 to 192 atoms): 309 to 1,113 s each on 16 vCPUs (AMD EPYC, Intel Xeon).", "HSE06 relaxation of the unit cell in our DFT code, with starts or steps proposed by the learned potential PET-MAD (12 atoms): 63 s on 8 vCPUs (AMD EPYC).", "HSE06 single points in our DFT code, with a search for lower electronic states (192 atoms): 183 s on one H200.", "HSE06 single points in our DFT code, with a search for lower electronic states (191 atoms): 12,388 s on 32 vCPUs (AMD EPYC)."]}